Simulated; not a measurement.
{"defect": "Al in place of Ti", "place": "in the electrode's outer plane at interface 1", "stack": "amorphous HfO₂ between Ti₃AlC(001) electrodes", "series": ["The electrode's outermost Ti site at interface 1, in a stack of amorphous HfO₂ between Ti₃AlC(001) electrodes, by what takes it", "Al in place of Ti, in a stack of amorphous HfO₂ between Ti₃AlC(001) electrodes, by its depth"], "model": "The clean cell has 285 atoms and an area of 139 Å², with sides of 11.8 and 11.8 Å. It repeats the electrode and the oxide with no vacuum, so it's a shorted capacitor with two interfaces, whose outer planes of metal are 18.5 Å apart. The electrode is 5 atomic planes of cubic antiperovskite Ti₃AlC(001), ending in its planes of Ti and Al, as a stand-in for TiAlC. It has r²SCAN's lattice. The oxide has its exact formula, with no further oxygen for the electrode. So thin a glass lies partly in layers along the electrodes. The learned potential PET-MAD melted the oxide and cooled it over 19 ps to its bulk's density, with springs that kept the electrode whole and the layers from mixing. r²SCAN took the lowest of 3 such stacks, tried 14 local disturbances on it (none of the last round lowered it by over 0.06 eV), and relaxed its atoms and period. It is one model, and a real interface has many structures. A barrier comes from a straight line through the oxide's inner potentials, extended towards the metal, though in a glass they can bend. ", "method": "Plane-wave PAW DFT, with waves that fade out about a cutoff of 510 eV and end at 561, a shifted 2×2×1 k-mesh and 0.2 eV of Gaussian smearing, extrapolated to none. The meta-GGA r²SCAN relaxed all the atoms. The screened hybrid HSE06, the meta-GGA LAK and the GGA PBEsol are single points on its structures. Each functional's last run had a search for lower electronic states, and a free spin unless a note says otherwise. A hybrid gives the oxide the widest gap of these, and is the least suited to the metal. The learned potential PET-MAD relaxed 13 starts at this site. r²SCAN relaxed 2 of the resulting forms. Before r²SCAN's lowest form was chosen, another learned potential relaxed 64 distortions of the best so far, which gave no new form to try. The lattice is the clean stack's. Every formation energy includes r²SCAN's step to a 4×4×1 mesh, which is +0.00 eV. The oxide's band edges are its bulk's in the same functional, lined up by the potential at its inner atoms. A glass's lie in the tails of its bands. The cell is neutral, so any charge on the defect comes from the electrodes, whose Fermi level sets it. Every value is for this cell's 7.2 × 10¹³ defects per cm², with no correction to a lone defect. Inside the oxide that density favours smaller charges, lowers a positive defect's levels and raises a negative one's. No value has vibrations or temperature.", "known_errors": "Against 10 measured barriers for electrons, in stacks with stoichiometric interfaces, HSE06 was 1.34 eV off on average (42% of their size), mostly too low. That failed our check, as it did no better between like cases than predicting no change. Against 8 measured barriers for electrons, in stacks with oxidised interfaces, HSE06 was 0.80 eV off on average (25% of their size), mostly too low. That failed our check, as it did no better between like cases than predicting no change. A defect's shift of the barrier had the measured sign in 9 of 9 cases in HSE06, as a median over sites, though 7 of those medians were under 0.1 eV. No formation energy or size of a shift was checked. Where this model's barriers differ from a real gate's, a defect inside the oxide can take another charge there, and its energy differs by about its charge times that. In r²SCAN, doubling the cell's area (at one k-point) lowered the formation energies of charged defects inside the oxide by 0.07 to 0.21 eV in HfO₂ (four cases, averaging 3.5% of their mean size) and by 0.4 to 0.5 eV in SiO₂ (three, 23%). It moved two in amorphous Al₂O₃ by −0.1 and +0.7 eV, the second of which had rebuilt the small cell's glass, and two at an interface by up to 0.06 eV. A harder search, from other random starts, agreed within 0.02 eV in 22 of 23 sampled cases, and lowered one O vacancy in a glass by 1.4 eV (23%). Both used only PET-MAD. Further starts from another learned potential lowered 5 of 50 cases by over 0.1 eV, by a median of 0.4 eV (19%) and up to 4.8, and the method says whether this case had those. No search annealed, so a lower form can still be missed, above all in a glass.", "notes": ["In LAK, r²SCAN and PBEsol the oxide's inner atoms hold a little charge at the Fermi level, in the tails of the electrode's states or in states of their own.", "With a free spin HSE06 makes a false magnet of this electrode (0.10 μB on its average atom), so its values here have no spin."], "conventions": "A formation energy exchanges atoms with fcc Al and hcp Ti. A solid element has its r²SCAN structure and no spin, and a hybrid's energy for a metal is a doubtful zero. Edges and peaks count from the Fermi level, and the near atoms' places from the defect, with z rising through the oxide from interface 1 to 2. The barrier runs from the Fermi level to the oxide's conduction edge. The bands' shift fades towards a far electrode because the two are shorted. The barrier's shift follows that of the bands back to the nearer interface, and a positive one raises the electrode's effective work function.", "the_site_in_the_clean_stack_in_r²SCAN": [{"atom": "Ti84", "bonds_angstrom": ["O 2.00", "C 2.09", "Al 2.80", "Al 2.99", "Al 3.00", "Al 3.11"], "bader_charge": 1.25}], "formation_energy_eV": {"HSE06": 0.82, "LAK": 0.9, "r²SCAN": 0.83, "PBEsol": 0.81}, "electron_barrier_of_the_clean_interface_eV": {"HSE06": 1.19, "LAK": 0.94, "r²SCAN": 0.91, "PBEsol": 0.75}, "shift_of_that_barrier_eV": {"HSE06": -0.02, "LAK": -0.02, "r²SCAN": -0.03, "PBEsol": -0.03}, "agreement_of_the_functionals": {"formation_energy": "the same sign in all, with a spread of 0.09 eV, or 11% of its mean size", "shift_of_the_barrier": "within 0.02 eV of zero in some, with a spread of 0.01 eV"}, "relaxed_structure": {"r²SCAN": {"bonds_angstrom": {"Al286": {"O185": 1.87, "C64": 2.07, "Al89": 2.83}}, "largest_move_of_a_host_atom_angstrom": {"within 5 Å": 0.18, "beyond": 0.08}, "near_atoms_angstrom": {"Al286": [0.0, 0.0, 0.0], "O185": [-0.03, 0.0, 1.87], "C64": [0.04, -0.22, -2.06], "Ti72": [-1.42, 1.23, -2.09], "Al89": [0.08, 2.81, -0.32], "Ti62": [1.57, 1.22, -2.1], "Ti65": [-1.45, -1.68, -1.91], "Ti63": [1.49, -1.69, -1.88], "Al83": [3.0, -0.17, -0.07], "Al91": [-2.99, -0.39, -0.08], "Al85": [-0.04, -3.11, -0.04], "Hf154": [-1.4, -1.38, 2.69], "O237": [-0.62, -2.99, 1.68], "O152": [3.17, 0.21, 1.75], "Ti90": [-2.53, 2.66, 0.04], "Hf228": [1.27, 0.68, 3.39], "O140": [-3.25, -1.22, 1.64]}}}, "electrons": {"HSE06": {"oxide_edges_nearest_the_defect_in_the_clean_stack_eV": {"valence": -4.36, "conduction": 1.19}, "bader_charges": {"Al286": 1.46, "O185": -1.55, "C64": -2.64, "Al89": -1.16}, "their_changes_from_the_clean_stack": {"O185": -0.14, "C64": -0.21, "Al89": 0.07}, "shift_of_the_oxide's_bands_eV_by_distance_from_that_interface": {"4 Å": -0.01, "7 Å": -0.01, "9 Å": -0.01, "12 Å": 0.0, "14 Å": 0.0}}, "LAK": {"oxide_edges_nearest_the_defect_in_the_clean_stack_eV": {"valence": -3.65, "conduction": 0.94}, "bader_charges": {"Al286": 1.52, "O185": -1.54, "C64": -2.74, "Al89": -1.43}, "their_changes_from_the_clean_stack": {"O185": -0.13, "C64": -0.21, "Al89": 0.09}, "spin_on_the_near_atoms_muB": 0.23, "shift_of_the_oxide's_bands_eV_by_distance_from_that_interface": {"4 Å": -0.01, "7 Å": -0.01, "9 Å": -0.01, "12 Å": 0.0, "14 Å": 0.0}}, "r²SCAN": {"oxide_edges_nearest_the_defect_in_the_clean_stack_eV": {"valence": -3.54, "conduction": 0.91}, "bader_charges": {"Al286": 1.44, "O185": -1.53, "C64": -2.56, "Al89": -1.19}, "their_changes_from_the_clean_stack": {"O185": -0.14, "C64": -0.22, "Al89": 0.07}, "spin_on_the_near_atoms_muB": 0.02, "shift_of_the_oxide's_bands_eV_by_distance_from_that_interface": {"4 Å": -0.01, "7 Å": -0.01, "9 Å": -0.01, "12 Å": -0.01, "14 Å": 0.0}}, "PBEsol": {"oxide_edges_nearest_the_defect_in_the_clean_stack_eV": {"valence": -3.14, "conduction": 0.75}, "bader_charges": {"Al286": 1.34, "O185": -1.49, "C64": -2.41, "Al89": -0.94}, "their_changes_from_the_clean_stack": {"O185": -0.15, "C64": -0.21, "Al89": 0.06}, "spin_on_the_near_atoms_muB": 0.0, "shift_of_the_oxide's_bands_eV_by_distance_from_that_interface": {"4 Å": -0.01, "7 Å": -0.01, "9 Å": -0.01, "12 Å": -0.01, "14 Å": 0.0}}}, "run_times": ["search of the defect's forms with the learned potential PET-MAD (285 atoms): 124 s on 16 vCPUs (Intel Xeon).", "relaxation with r²SCAN (285 atoms): 162 s on 16 vCPUs (AMD EPYC).", "single point with r²SCAN, 3 runs (285 atoms): 2,310 to 3,974 s each on 32 vCPUs (AMD EPYC).", "relaxation with r²SCAN, 3 runs (285 atoms): 1,094 to 1,262 s each on 32 vCPUs (AMD EPYC, Intel Xeon).", "relaxations with a learned potential, and not DFT (285 atoms): 13 s on one shared H100.", "single point with r²SCAN (285 atoms): 148 s on one H200.", "single point with r²SCAN (285 atoms): 110 s on one H100.", "single point with HSE06, 2 runs (285 atoms): 116 to 978 s each on one H200.", "run in the DFT code that needed a larger machine (285 atoms): 2,712 s on 60 vCPUs (Intel Xeon).", "single point with HSE06 (285 atoms): 123 s on one H100.", "single point with LAK (285 atoms): 3,416 s on 32 vCPUs (AMD EPYC).", "single point with LAK (285 atoms): 151 s on one H100.", "single point with PBEsol, 2 runs (285 atoms): 959 to 1,429 s each on 32 vCPUs (Intel Xeon)."]}